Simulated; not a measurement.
{"formula": "La2Pd4AgSn3", "space_group": "P-4m2", "property": "orbital make-up of the electronic states", "method": {"name": "r²SCAN, with Löwdin's projections of the states", "program": "our DFT code", "known_error": "In our tests on 61 crystals, our DFT code and VASP agreed within 0.05 eV on a centre and 1 point on a share nine times in ten, but another choice of orbitals often changes a share by 10 to 60% of itself, and typically moves a centre by 0.1 eV, or by 0.3 for an early metal's d and 0.7 for a metal's p."}, "notes": ["Our DFT code projects the states on free atoms' orbitals, made orthogonal by Löwdin's method, and our own script averages over energy, so counts and shares are approximate.", "A shell's centre is the mean energy of the middle 80% of its filled states, over all its element's atoms, and its marks are the means around their 10% and 90% points. Its count includes its share of the bonds, so a formally empty shell has one too.", "Energies are from the Fermi level, and states are counted down to −12 eV, or −17 for La 5d, Sn 5s and Sn 5p. A shell may have gaps between its marks, so its centre is a mean and needn't be a level. Weight in a distant band can pull a mark far out, and the centre too.", "Densities of states are of both spins, and are converged to about 5%, except beside narrow peaks and in dips. Those at the Fermi level are averaged over about 0.1 eV, so beside a steep edge they take in its tail.", "The rest of the states lies in shells that aren't named, such as most elements' outer s, or in no orbital, as between the atoms. Most metals' empty p shells aren't projected on, so their neighbours' counts and shares take in part of that weight.", "The d shell of La is wide enough to take in part of the neighbours' states, so its weight in the filled states and at the Fermi level can be too high.", "The f shell of La is empty in the free atom, so its count is mixed in from other states, and its weight in the filled states and at the Fermi level depends much on the projection.", "These states are calculated without spin–orbit coupling, which would split Sn 5p."], "values": {"filled_shells": {"La 5d": {"electrons_per_atom": 2.0, "centre_eV": -2.15, "lower_mark_eV": -6.3, "upper_mark_eV": -0.2}, "La 4f": {"electrons_per_atom": 0.1, "centre_eV": -1.69, "lower_mark_eV": -4.5, "upper_mark_eV": -0.2}, "Pd 4d": {"electrons_per_atom": 9.3, "centre_eV": -3.15, "lower_mark_eV": -4.5, "upper_mark_eV": -1.9}, "Ag 4d": {"electrons_per_atom": 9.8, "centre_eV": -4.77, "lower_mark_eV": -5.3, "upper_mark_eV": -2.7}, "Sn 5s": {"electrons_per_atom": 1.4, "centre_eV": -7.69, "lower_mark_eV": -8.7, "upper_mark_eV": -2.6}, "Sn 5p": {"electrons_per_atom": 2.8, "centre_eV": -2.68, "lower_mark_eV": -4.8, "upper_mark_eV": -0.4}}, "states_at_the_fermi_level_per_eV_per_atom": 0.59, "mean_states_per_eV_per_atom_in_ranges_from_the_fermi_level": {"−1.5 to 0 eV": 0.55, "−0.3 to 0 eV": 0.6, "0 to 0.3 eV": 0.5, "0 to 1.5 eV": 0.5}, "shares_at_the_fermi_level_percent": {"Sn 5p": 34, "La 5d": 30, "Pd 4d": 19, "La 4f": 3, "Sn 5s": 3, "Ag 4d": 1, "the rest": 9}, "states_at_the_fermi_level_per_eV_per_atom_of_its_element": {"La 5d": 0.9, "La 4f": 0.1, "Pd 4d": 0.29, "Ag 4d": 0.074, "Sn 5s": 0.05, "Sn 5p": 0.67}}, "structure": {"cell": {"a": 4.608, "c": 10.556}, "sites": [["La", "2g", 0, 0.5, 0.251], ["Pd", "1a", 0, 0, 0], ["Pd", "1b", 0.5, 0.5, 0], ["Pd", "2g", 0, 0.5, 0.6301], ["Ag", "1c", 0.5, 0.5, 0.5], ["Sn", "1d", 0, 0, 0.5], ["Sn", "2g", 0, 0.5, 0.8743]], "relaxed_in": "r²SCAN", "starting_structure": "a calculated one from the Alexandria database"}, "ground_state": {"method": "r²SCAN", "program": "our DFT code", "energy_above_hull_meV_per_atom": 26, "magnetic_order": "none"}, "notes_on_the_results": {"notes": ["Within 1.5 eV of the Fermi level the density of states, per eV and atom and averaged over about 0.1 eV, is highest (0.66) at −0.60 eV. Within 1.5 eV of the Fermi level it is lowest (0.34) at −1.25 eV."]}, "run_times": {"this_property": ["Our DFT code, r²SCAN single point with density of states (10 atoms, 256 k-points, 1,372-point k-mesh for the density of states): 41 s on 16 vCPUs (AMD EPYC)."]}}